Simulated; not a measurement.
{"what": "The passage of one Sn atom through graphene with a single C vacancy whose 3 rim atoms are replaced by N.", "series": ["Metals through graphene with a single C vacancy whose 3 rim atoms are replaced by N (the metal changes)", "Sn through openings in graphene (the opening changes)"], "method": "Plane-wave PAW DFT in our DFT code, with a smooth cutoff about 510 eV, Gaussian smearing of 0.05 eV, a dipole correction and a search for lower electronic states at each minimum and top. Structures, and every value that names no other method, are from r²SCAN+rVV10 on a shifted 2×2 k-mesh, at its own lattice constant. The values of HSE06+rVV10, rev-vdW-DF2, RPBE are single points at those structures, and not their own minima or saddles. HSE06's rVV10 has our DFT code's own fitted damping. RPBE has no dispersion. Each value under energies includes the change that r²SCAN+rVV10 gave on a shifted 4×4 k-mesh. The periodic cell is neutral, with one guest, and the sheet free-standing, with no substrate, metal film or field. Energies are static, with no zero-point or thermal terms, and with collinear spin and no spin–orbit coupling.", "search": "The learned potential PET-MAD-S 1.6 proposed the structures: it dropped the atom on up to ten spots of each face (or of one, where they're alike) and put it at 16 random places in the sheet, all within 2.3 Å of the defect's middle, and relaxed 15 ways through, of which 2 had their minima relaxed in DFT. The minima and tops given here were then relaxed in r²SCAN+rVV10, with every atom free and the cell fixed, the tops by a climbing elastic band. The atom was also dropped into the widest channel in r²SCAN+rVV10 itself. The path is the lowest over all those hops, which may be joined through copies by symmetry. Hops that looked far lower than the highest weren't climbed. No path was tried on which the atom stays behind in place of one of the sheet's, so a lower route may exist.", "lab_check": "The barriers are unchecked, as we found no measured one for a metal's passage through a known opening. Against related measurements, mostly on supported sheets or bulk crystals, r²SCAN+rVV10 missed two of our marks. Taking a top under the free atom's energy plus 0.3 eV as passable, it gave 4 of 5 reported outcomes (3 of them inferred with DFT's help), but not the only one that was blocked, Au at bilayer silica. For K on graphene it gave a binding 46% (0.46 eV) stronger, and a height just over 7% lower, than those on graphite, against marks of 25% and 7%. It met our marks on 6 bond lengths in graphene's holes (1.2% off on average; 4 are EXAFS fits of N-doped carbon powders) and on adatoms' sites and magnetism (5 of 6 right, but not Co's site).", "known_errors": "The search can miss a lower path or minimum. A second one, with other random starts and twice the effort, moved 5 of 58 random cases' barriers by over 0.1 eV: one down by 0.4 eV (53%), and four up by 8 to 14%. Another learned potential led DFT to a barrier over 0.1 eV lower in 2 of 27 (by 4 to 5%), and to such a deeper minimum in 1 of 28 (by 7% of its binding). Cells about twice as large moved 10 barriers by 0.05 eV on average (1.5% of their mean, but 45% of the smallest), and their binding energies by up to 7%, though the cases that depend most on the k-mesh weren't among them. In 4 cases VASP, on the same structures, differed by up to 0.02 eV in the barrier (at most 8%) and up to 0.13 eV in the binding energy (29% of that one).", "definitions": "A minimum counts if the guest has pulled none of the sheet's atoms from its place and lies within 3.1 Å of the defect's axis, or else only where no other was found. A landing is the lowest such one that an atom dropped from that side relaxed into, which can lie within the sheet, or at which the proposed paths stopped at over 0.5 Å from the middle on that side, if the way from there has the same top. A barrier is the path's top over that landing, so it leaves out the energy to get away again afterwards. The binding energy is the free atom's and the empty sheet's, less that of the deepest minimum that counts, which needn't lie on the path. A height is over the sheet's middle plane, as that lies about the atom. The solid metal is β-Sn.", "empty_sheet": {"cell": "N3C68", "unstrained_lattice_constant_A": 2.455, "faces_are_alike": true, "widest_straight_channel_radius_to_the_nuclei_A": 1.5, "buckling_A": 0.37, "cell_moment_muB": {"r²SCAN+rVV10": 1.0, "HSE06+rVV10": 1.0, "rev-vdW-DF2": 0.68, "RPBE": 0.87}, "work_function_of_the_upper_face_eV": 4.62, "about": "This is the lowest form that was found from starts near the plain cut. One whose atoms have hopped to other sites could be lower.", "largest_move_as_the_opening_relaxed_A": 0.21}, "free_atom_moment_muB": {"r²SCAN+rVV10": 2.0, "HSE06+rVV10": 2.0, "rev-vdW-DF2": 2.0, "RPBE": 2.0}, "energies": {"barrier_from_above_eV": {"r²SCAN+rVV10": 5.42, "HSE06+rVV10": 5.52, "rev-vdW-DF2": 5.54, "RPBE": 5.37}, "binding_energy_eV": {"r²SCAN+rVV10": 4.57, "HSE06+rVV10": 4.57, "rev-vdW-DF2": 4.5, "RPBE": 3.59}, "top_over_the_free_atom_eV": {"r²SCAN+rVV10": 0.85, "HSE06+rVV10": 0.95, "rev-vdW-DF2": 1.04, "RPBE": 1.78}, "deepest_minimum_over_the_solid_metal_eV": {"r²SCAN+rVV10": -1.18}, "top_over_the_solid_metal_eV": {"r²SCAN+rVV10": 4.24}, "deepest_minimum_over_an_adatom_on_the_perfect_sheet_eV": {"r²SCAN+rVV10": -4.1, "HSE06+rVV10": -4.12, "rev-vdW-DF2": -4.02, "RPBE": -3.62}, "top_over_an_adatom_on_the_perfect_sheet_eV": {"r²SCAN+rVV10": 1.31, "HSE06+rVV10": 1.41, "rev-vdW-DF2": 1.51, "RPBE": 1.75}}, "agreement": {"barrier_from_above": "The 4 functionals span 0.17 eV (3% of r²SCAN+rVV10's value), and agree on the sign.", "binding_energy": "The 4 functionals span 0.98 eV (21% of r²SCAN+rVV10's value), and agree on the sign.", "top_over_the_free_atom": "The 4 functionals span 0.93 eV (109% of r²SCAN+rVV10's value), and agree on the sign."}, "rates": {"about": "log₁₀ of the passages a second of an atom at the upper landing, by Arrhenius's law with an assumed, and not calculated, attempt frequency of 10¹³ per second. It leaves out getting away on the far side, and the atom's leaving by easier ways.", "at_100_C": {"r²SCAN+rVV10": -60.2, "HSE06+rVV10": -61.6, "rev-vdW-DF2": -61.8, "RPBE": -59.5, "spread_in_decades": 2.3}, "at_400_C": {"r²SCAN+rVV10": -27.6, "HSE06+rVV10": -28.3, "rev-vdW-DF2": -28.5, "RPBE": -27.2, "spread_in_decades": 1.3}}, "landing_from_above": {"height_A": 1.62, "nearest_neighbours_A": {"N": [2.13, 2.13, 2.14]}, "guest_hirshfeld_moment_muB": 0.0, "guest_bader_charge_e": 1.28, "largest_move_of_a_sheet_atom_A": 0.55, "cell_moment_muB": {"r²SCAN+rVV10": 0.0, "HSE06+rVV10": 0.0, "rev-vdW-DF2": 0.0, "RPBE": 0.0}, "work_function_of_the_upper_face_eV": 3.45}, "top_of_the_path": {"height_A": -0.17, "nearest_neighbours_A": {"C": [2.0, 2.28], "N": [2.01, 2.03, 2.13]}, "guest_hirshfeld_moment_muB": 0.04, "guest_bader_charge_e": 1.83, "sheet_bonds_opened": ["C–N from 1.33 to 2.93 Å"], "largest_move_of_a_sheet_atom_A": 1.94, "cell_moment_muB": {"r²SCAN+rVV10": 1.0, "HSE06+rVV10": 1.0, "rev-vdW-DF2": 0.94, "RPBE": 0.98}, "work_function_of_the_upper_face_eV": 4.39, "energy_of_bending_the_sheet_alone_eV": 5.67}, "path": {"about": "From above to below, in r²SCAN+rVV10, without the finer mesh. Energies count from the landing from above, and the images' include the smearing's entropy.", "steps": [{"minimum_eV": 0.0, "height_A": 1.62, "nearest_neighbours_A": {"N": [2.13, 2.13, 2.14]}}, {"hop": "climbed", "top_eV": 4.0, "images_height_A": [1.62, 1.63, 1.64, 1.49, 1.26], "images_eV": [0.0, 0.11, 2.0, 4.0, 3.77], "images_cell_moment_muB": [0.0, 0.0, 1.0, 1.0, 1.0]}, {"minimum_eV": 3.77, "height_A": 1.26, "nearest_neighbours_A": {"N": [2.21, 2.22, 2.3], "C": [2.28]}}, {"hop": "climbed", "top_eV": 5.35, "images_height_A": [1.26, 1.05, -0.17, -1.47, -1.55, -1.51, -1.62], "images_eV": [3.77, 3.98, 5.35, 3.76, 3.65, 0.38, 0.0], "images_cell_moment_muB": [1.0, 1.0, 1.0, 1.0, 1.0, 0.0, 0.0]}, {"minimum_eV": 0.0, "height_A": -1.62, "nearest_neighbours_A": {"N": [2.13, 2.13, 2.14]}}], "crosses_this_far_from_the_axis_A": 0.7, "higher_paths_tops_eV": [5.41]}, "structures": {"about": "Cartesian positions in Å, from r²SCAN+rVV10, of the guest and of 24 of the sheet's atoms about its way.", "cell": [[14.728, 0.0, 0.0], [-7.364, 12.755, 0.0], [0.0, 0.0, 14.0]], "empty": ["N 1.30 -0.75 -0.04", "C -1.17 2.14 -0.05", "N -0.01 1.50 -0.17", "C -1.22 3.56 -0.01", "C 1.27 -2.08 0.02", "C 2.47 -2.84 0.02", "C 2.44 -0.06 -0.05", "C 3.70 -0.72 -0.03", "C 1.16 2.13 -0.10", "C 2.41 1.39 -0.09", "C 0.00 4.27 -0.02", "C 1.22 3.56 -0.03", "C 3.70 -2.13 0.00", "C 3.64 2.10 -0.06", "C -3.69 -0.72 0.01", "C -3.69 -2.13 0.02", "C -2.47 -2.83 0.03", "C -2.44 -0.05 0.07", "N -1.30 -0.74 0.20", "C -3.65 2.10 0.01", "C -2.41 1.39 0.01", "C 0.00 -4.20 0.05", "C -1.26 -2.08 0.10", "C 0.00 -2.78 0.07"], "landing_from_above": ["Sn 0.00 0.01 1.86", "N 1.35 -0.77 0.40", "C -1.20 2.16 0.19", "N 0.00 1.56 0.37", "C -1.23 3.56 -0.01", "C 1.27 -2.12 0.22", "C 2.47 -2.85 0.03", "C 2.47 -0.04 0.20", "C 3.70 -0.72 0.02", "C 1.20 2.16 0.18", "C 2.43 1.40 0.20", "C 0.00 4.26 -0.06", "C 1.23 3.56 -0.01", "C 3.70 -2.13 -0.02", "C 3.66 2.11 0.06", "C -3.70 -0.72 0.03", "C -3.70 -2.13 -0.01", "C -2.47 -2.85 0.04", "C -2.47 -0.04 0.21", "N -1.35 -0.77 0.40", "C -3.66 2.11 0.08", "C -2.43 1.40 0.21", "C 0.00 -4.23 0.10", "C -1.27 -2.12 0.22", "C 0.00 -2.80 0.23"], "top_of_the_path": ["Sn -0.61 -0.32 0.27", "N 1.33 -0.84 0.46", "C -1.25 2.25 -0.37", "N -0.07 1.58 -0.20", "C -1.25 3.63 -0.42", "C 1.31 -2.22 0.55", "C 2.50 -2.89 0.29", "C 2.43 -0.05 0.21", "C 3.68 -0.72 0.16", "C 1.17 2.16 -0.13", "C 2.37 1.38 0.03", "C 0.00 4.31 -0.33", "C 1.21 3.58 -0.22", "C 3.71 -2.14 0.17", "C 3.63 2.10 -0.03", "C -3.66 -0.66 0.07", "C -3.64 -2.10 0.29", "C -2.45 -2.88 0.52", "C -2.52 0.14 -0.09", "N -1.19 -1.38 2.02", "C -3.71 2.19 -0.38", "C -2.49 1.51 -0.35", "C 0.03 -4.30 0.33", "C -1.21 -2.36 1.08", "C 0.07 -2.94 0.66"]}, "run_times": ["relaxation with r²SCAN+rVV10 in our DFT code (2 atoms): 4 s on 8 vCPUs (AMD EPYC).", "starting structures, relaxed by the learned potential PET-MAD-S 1.6 (71 atoms): 63 s on 4 vCPUs (AMD EPYC).", "r²SCAN+rVV10 relaxations in our DFT code, with searches for lower electronic states, 9 runs (71 to 72 atoms): 146 to 316 s each on 16 vCPUs (AMD EPYC, Intel Xeon).", "a search for resting places and paths, by the learned potential PET-MAD-S 1.6 (72 atoms): 1,031 s on 8 vCPUs (AMD EPYC).", "r²SCAN+rVV10 climbing elastic band in our DFT code, with a search for lower electronic states at its top, 4 runs (72 atoms): 968 to 1,535 s each on 16 vCPUs (AMD EPYC).", "single points in our DFT code, with searches for lower electronic states, by r²SCAN+rVV10, rev-vdW-DF2, RPBE, 4 runs (1 to 72 atoms): 305 to 570 s each on 16 vCPUs (AMD EPYC, Intel Xeon).", "HSE06+rVV10 single point in our DFT code, started from r²SCAN+rVV10's, with searches for lower electronic states, 4 runs (1 to 72 atoms): 29 to 43 s each on one H200.", "single points in our DFT code, with searches for lower electronic states, by r²SCAN+rVV10 (71 atoms): 342 s on 16 vCPUs (Intel Xeon).", "r²SCAN+rVV10 relaxation of the solid metal in our DFT code (2 atoms): 38 s on 8 vCPUs (AMD EPYC)."]}